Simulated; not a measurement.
{"formula": "Ti3AlC4", "space_group": "Pm-3m", "property": "optical response and colour of a metal", "method": {"name": "r²SCAN", "program": "dft", "known_error": "In our tests on 21 metals, its reflectance near 633 nm missed the measured one by 4 percentage points in the median, but by 19 to 28 in copper, TiN and AuAl₂, and in an earlier test by 38 in VN."}, "notes": ["The spectrum is that of independent particles, without local fields or spin–orbit coupling. The free electrons' damping isn't calculated, but taken as 0.1 eV. The transitions between bands are smeared by 0.1 eV, and their lifetimes, which would smooth peaks and dips, are left out.", "A reflectance is a flat surface's at normal incidence, and the colour is that of its mirror reflection in daylight. They and ε are means over polarisations. The film is free-standing and has that mean ε, and the sunlight is AM1.5G. The sphere is far smaller than the wavelength, and a value for a range is a mean over photon energy. The dip is the lowest clear local minimum from 390 to 750 nm, and its place is only rough.", "The lowest plasmon is taken as the first energy at which ε₁ rises through zero with an ε₂ under 2, or under 5 if that zero is sharp. The strongest peak of energy loss can lie far higher."], "values": {"unscreened_plasma_energy_of_free_electrons_eV": 4.69, "lowest_plasmon_eV": 7.73, "interband_onset_eV": null, "reflectance_percent": {"450 nm": 48, "550 nm": 46, "633 nm": 49, "650 nm": 49}, "permittivity_at_633_nm": {"ε1": 1.3, "ε2": 16}, "dip_in_reflectance": {"wavelength_nm": 510, "reflectance_percent": 44}, "interband_ε2": {"0.5 eV": 51, "0.75 eV": 43, "1 eV": 21, "1.25 eV": 18, "1.5 eV": 16, "2 eV": 15, "3 eV": 11, "5 eV": 9.5}, "colour_CIELAB": {"L*": 74, "a*": 3, "b*": 0, "C*": 3}, "sunlight_absorbed_by_an_opaque_piece_percent": 45, "daylight_through_a_10_nm_film_percent": 30, "absorption_of_a_small_sphere_in_water_um2_per_um3": {"400 to 700 nm": 16, "700 to 1350 nm": 7.4}, "mean_interband_ε2_from_800_to_2500_nm": 29}, "structure": {"cell": {"a": 4.314}, "sites": [["Ti", "3c", 0, 0.5, 0.5], ["Al", "1a", 0, 0, 0], ["C", "1b", 0.5, 0.5, 0.5], ["C", "3d", 0.5, 0, 0]], "relaxed_in": "r²SCAN", "starting_structure": "an ordered model of a disordered alloy, made by putting other elements into a structure from the Materials Project or the Crystallography Open Database and relaxing it with the learned potential PET-OMat"}, "ground_state": {"method": "r²SCAN", "program": "dft", "energy_above_hull_meV_per_atom": 233, "magnetic_order": "none"}, "notes_on_the_results": {"notes": ["The mean ε₁ first rises through zero at 1.57 eV, but with an ε₂ of 16 that is too damped to count as a plasmon. The lowest zero that is sharp, or has little loss, is the plasmon at 7.73 eV.", "Up to 8 eV, the mean ε₂ of the transitions between bands has a local peak of 9.6 at 6.8 eV. It is already over 1 at 0.3 eV, the lowest energy that is looked at, so no onset is given. A clear window, in which it stays under 1 just above the plasmon, is looked for only where the plasmon lies under 5 eV.", "The absorption of a small sphere of it in water has no strong, clear peak between 0.5 and 5 eV, but rises to 50 μm² per μm³ by 5 eV. The sphere's plasmon needs ε₁ near −3.5 and a small ε₂."]}, "run_times": {"this_property": ["r²SCAN single point with independent-particle optics (8 atoms, 686 k-points, 43 empty bands): 1.7 min on 4 vCPUs (AMD EPYC)."]}}